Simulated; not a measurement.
{"formula": "Sc4HfAg", "space_group": "P4/mmm", "property": "magnetic ground state among collinear orders", "method": {"name": "r²SCAN", "program": "dft", "known_error": "On metals with no moment on V to Ni or in an f shell in our tests, it told rightly whether a magnet has a net moment or is an antiferromagnet in 4 of 7, gave moments to 7 of 18 that have no magnetic order, and made weak magnets' moments several times too large. Its competing phases and elements may have used any of our builds. Put on one zero, their energies agreed within 0.13 meV per atom in nine of ten, but about one magnetic run in fifty ended in another state."}, "notes": ["The moments are spins alone, and a site's is that within a sphere whose radius is about 0.4 of its atom's shortest bond.", "A label such as Sc1 counts that element's sites, in the structure's order.", "The values with spin–orbit coupling rest on a further run, with no atom moved and the spins started along c. All the others leave it out."], "caution": "Some of these results are doubtful; see the notes after them.", "structure": {"cell": {"a": 3.236, "c": 13.089}, "sites": [["Sc", "2g", 0, 0, 0.355], ["Sc", "2h", 0.5, 0.5, 0.1691], ["Hf", "1a", 0, 0, 0], ["Ag", "1d", 0.5, 0.5, 0.5]], "relaxed_in": "r²SCAN", "starting_structure": "a calculated one from the Alexandria database"}, "values": {"magnetic_order": "antiferromagnetic", "kind_of_order_is_decided_in_this_method": true, "net_moment_μB_per_formula_unit": 0.0, "site_moments_μB": {"Sc1": [0.32, -0.32], "Sc2": [0.24, -0.24], "Hf": [0.05, -0.05]}, "with_spin_orbit": {"sizes_of_spin_moments_μB": {"Sc": 0.27}}, "without_it_on_the_same_k_points": {"sizes_of_spin_moments_μB": {"Sc": 0.27}}, "list_of_orders": [{"order": "the ground state's order (spins opposed in none of the Sc1–Sc1 pairs at 3.24 Å, all at 3.73 Å and none of the Sc2–Sc2 pairs at 4.39 Å)", "energy_meV_per_magnetic_atom": -4.8}, {"order": "spins opposed in half of the Sc1–Sc1 pairs at 3.24 Å, all at 3.73 Å and all of the Sc2–Sc2 pairs at 4.39 Å (0.2 μB on only half of the Sc)", "energy_meV_per_magnetic_atom": -4.5}, {"order": "spins opposed in none of the Sc1–Sc1 pairs at 3.24 Å, all at 3.73 Å and all of the Sc2–Sc2 pairs at 4.39 Å", "energy_meV_per_magnetic_atom": -2.9}, {"order": "parallel spins", "energy_meV_per_magnetic_atom": 0}]}, "ground_state": {"method": "r²SCAN", "program": "dft", "energy_above_hull_meV_per_atom": 81}, "notes_on_the_results": {"notes": ["By their coarse meshes of k-points, the list's energies can be several meV off.", "Spins are parallel out to 3.34 Å, and opposed in all of the Sc1–Sc1 pairs at 3.79 Å and in none of the Sc2–Sc2 pairs at 4.43 Å. DFT often gives a metal weak moments that the real one lacks, so this one's may not be real.", "This is the lowest state found from 19 collinear starts. The list's distances and energies, per Sc, are from rougher runs with fewer k-points, on the structure relaxed from parallel spins. With the two compared states relaxed and with the full k-points, this state lies 5.2 meV per Sc below parallel spins. The list leaves out further states, from −2.0 up."]}}